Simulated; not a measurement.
{"formula": "Rb2AgTaS4", "space_group": "Fddd", "property": "vacancy", "of": {"defect": "S vacancy", "charge": 0}, "method": {"name": "r²SCAN+rVV10 supercell, relaxed in a fixed cell", "program": "dft", "known_error": "In 25 pure metals the vacancy's energy was 0.3 eV from the measured one on average and up to 1.1 eV off, and five vacancies other than O's in compounds with a gap were 0.2 to 1.1 eV too low; no alloy or metallic compound was checked, and of magnetic compounds only two oxides, whose O vacancies were 0.3 and 0.9 eV too high."}, "notes": ["It is in a supercell of 64 atoms that repeats every 11.8 Å.", "In the compound the chemical potential of S is at most its element's, and wherever it is lower, the vacancy costs less by as much.", "Only the neutral defect was calculated, though in a crystal with a gap a charged one may cost less.", "The values leave out spin–orbit coupling.", "The remaining notes are on the crystal's structure and ground state.", "r²SCAN+rVV10 puts Cu's and Ag's filled d levels too high, so such a compound's gap is typically 0.6 to 1.1 eV too narrow, and can close."], "values": {"formation_energy_with_its_atom_put_in_its_element_eV": 3.38, "the_same_with_no_atom_moved_eV": 4.04, "element_as": "orthorhombic S₈ (space group Fddd)", "change_of_net_moment_muB": 0.0}, "structure": {"origin_choice": 2, "cell": {"a": 5.923, "b": 13.451, "c": 23.282}, "sites": [["Rb", "16g", 0.125, 0.125, 0.4443], ["Ag", "8a", 0.125, 0.125, 0.125], ["Ta", "8b", 0.125, 0.125, 0.625], ["S", "32h", 0.09, 0.274, 0.9322]], "relaxed_in": "r²SCAN+rVV10", "starting_structure": "a measured one from the Crystallography Open Database"}, "ground_state": {"method": "r²SCAN+rVV10", "program": "dft", "energy_above_hull_meV_per_atom": 0, "magnetic_order": "none"}, "notes_on_the_results": {"notes": ["Relaxing moves the nearest atoms: 1 Ta by 0.22 Å outwards; 1 Ag by 0.52 Å inwards.", "The crystal's gap in r²SCAN+rVV10 is 2.81 eV, and the vacancy leaves 2.0 electrons in it, about 0.6 eV above the valence band.", "A learned potential (PET-OMat) gave DFT its first guess, and found no other low minimum by pushing the atoms around this vacancy. From the undistorted crystal, DFT reached the same energy."]}, "run_times": {"this_property": ["The learned potential PET-OMat, relaxations of a supercell with a vacancy (63 atoms, 1 defect position): 37 s on 16 vCPUs (Intel Xeon).", "r²SCAN+rVV10 relaxation in a fixed cell, 3 runs (6 k-points): from 28 s (63 atoms, 6 steps) to 77 s (63 atoms, 8 steps) on 16 vCPUs, summing to 2.6 min.", "r²SCAN+rVV10 single point, 6 runs (63 atoms): from 28 s to 82 s (both of those: 6 k-points, spin-polarised) on 16 vCPUs, summing to 5.1 min.", "r²SCAN+rVV10 single point, 2 runs (16 atoms): 20 s (24 k-points) and 28 s (32 k-points) on 4 vCPUs.", "Together these used 2.3 vCPU-hours.", "Its runs, timed or not, include those on the perfect crystal, but not any shared ones behind its element's energy."]}}